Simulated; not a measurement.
{"formula": "C4H6N7NaO2", "space_group": "P2_1/c", "property": "relaxed structure and formation energy", "method": {"name": "r²SCAN+rVV10", "program": "dft", "known_error": "On molecular and organic crystals with hydrogen in our tests, none with a Hubbard U, it put 14 formation energies 0.1 eV per atom below their measured enthalpies, and made volumes 5% too small, on average. Its competing phases and elements may have used any of our builds. Put on one zero, their energies agreed within 0.13 meV per atom in nine of ten, but about one magnetic run in fifty ended in another state."}, "notes": ["The hull is built from a list of measured and predicted phases of these elements, in the same method. Most of those were relaxed by a learned potential and then loosely by DFT, which in a few left the potential's cell as it was.", "The formation energy leaves out zero-point energy, which matters with so much hydrogen.", "An organic compound can lie far above the hull and still keep, since its bonds change only over high barriers.", "The groups are judged by their atoms' distances, and leave out bonds to metals.", "A label such as C1 counts that element's sites, in the structure's order.", "The formation energy is relative to bcc Na, graphite, O₂ molecules, N₂ molecules and H₂ molecules.", "Our list of phases has no other structure of this formula, so none was compared.", "The gap in r²SCAN+rVV10 is typically 20 to 30% too narrow, by our tests."], "structure": {"cell": {"a": 7.972, "b": 6.94, "c": 14.892, "beta": 114.51}, "sites": [["Na", "4e", 0.1019, 0.2459, 0.0211], ["C", "4e", 0.2726, 0.1119, 0.87], ["C", "4e", 0.3309, 0.6735, 0.9516], ["C", "4e", 0.3659, 0.0028, 0.7351], ["C", "4e", 0.4754, 0.7356, 0.5356], ["O", "4e", 0.1113, 0.9475, 0.1077], ["O", "4e", 0.3429, 0.1375, 0.6618], ["N", "4e", 0.074, 0.5557, 0.8543], ["N", "4e", 0.1619, 0.6301, 0.9447], ["N", "4e", 0.1846, 0.5544, 0.8092], ["N", "4e", 0.3512, 0.1991, 0.9567], ["N", "4e", 0.3477, 0.6283, 0.8686], ["N", "4e", 0.3915, 0.0951, 0.8283], ["N", "4e", 0.4458, 0.6742, 0.6121], ["H", "4e", 0.1357, 0.5369, 0.6776], ["H", "4e", 0.1328, 0.0606, 0.8349], ["H", "4e", 0.2283, 0.6045, 0.6104], ["H", "4e", 0.2429, 0.5859, 0.2145], ["H", "4e", 0.4584, 0.1389, 0.6507], ["H", "4e", 0.4874, 0.5866, 0.2509]], "relaxed_in": "r²SCAN+rVV10", "before_relaxation": {"source": "a measured one from the Crystallography Open Database", "space_group": "P2_1/c", "cell": {"a": 8.078, "b": 7.112, "c": 15.015, "beta": 114.14}, "sites": [["Na", "4e", 0.1003, 0.239, 0.0236], ["C", "4e", 0.2658, 0.1208, 0.867], ["C", "4e", 0.338, 0.6825, 0.9529], ["C", "4e", 0.3563, 0.0118, 0.733], ["C", "4e", 0.4835, 0.7326, 0.5378], ["O", "4e", 0.1152, 0.9404, 0.1074], ["O", "4e", 0.3378, 0.1462, 0.6619], ["N", "4e", 0.0817, 0.5757, 0.8556], ["N", "4e", 0.1705, 0.6466, 0.9465], ["N", "4e", 0.1918, 0.5706, 0.811], ["N", "4e", 0.3436, 0.2028, 0.9541], ["N", "4e", 0.3559, 0.6372, 0.8712], ["N", "4e", 0.383, 0.1009, 0.826], ["N", "4e", 0.4531, 0.6726, 0.6134], ["H", "4e", 0.1289, 0.5413, 0.6653], ["H", "4e", 0.1427, 0.0816, 0.8379], ["H", "4e", 0.2101, 0.601, 0.6043], ["H", "4e", 0.2463, 0.5679, 0.2106], ["H", "4e", 0.4301, 0.1469, 0.6494], ["H", "4e", 0.4613, 0.5701, 0.2426]]}}, "values": {"formation_energy_eV_per_atom": -0.301, "energy_above_hull_meV_per_atom": 222, "cohesive_energy_eV_per_atom": 4.56, "band_gap_eV": 4.12, "gap_is_direct": false, "least_direct_gap_eV": 4.23, "density_g_per_cm3": 1.84, "volume_Å3_per_atom": 9.37, "magnetic_order": "none", "covalent_groups_of_non_metals_per_formula_unit": {"C4H4N7O": 1, "H2O": 1}, "dimensions_of_bonding": 3, "is_polar": false, "nearest_neighbours_Å": {"O–H": 0.98, "C–H": 1.08, "N–N": 1.31, "C–N": 1.33, "Na–O": 2.32}, "neighbours": {"Na": "3 O (1 at 2.32, 1 at 2.38 and 1 at 2.42 Å) and 4 N (2 at 2.51 to 2.56 and 2 at 3.01 to 3.08 Å) [1 more N at 3.22 Å]", "C1": "1 H at 1.08 Å and 2 N at 1.33 and 1.34 Å (N–C–N 111°)", "C2 and C4": "2 N at 1.33 to 1.36 Å and 1 C at 1.45 Å", "C3": "2 H at 1.09 Å (111° apart), 1 O at 1.39 Å and 1 N at 1.46 Å (O–C–N 112°)", "O1": "2 H at 0.98 Å (103° apart) and 2 Na at 2.38 and 2.42 Å (Na–O–Na 101°)", "O2": "1 H at 1.00 Å, 1 C at 1.39 Å and 1 Na at 2.32 Å", "N1 and N3": "2 N at 1.31 to 1.34 Å (110° apart)", "N2": "1 N at 1.34 Å, 1 C at 1.34 Å (N–N–C 105°) and 2 Na at 2.51 and 3.01 Å", "N4": "2 C at 1.33 and 1.36 Å (103° apart) and 1 Na at 2.56 Å", "N5 and N7": "1 N at 1.33 to 1.35 Å and 1 C at 1.33 to 1.34 Å (N–N–C 103 to 105°)", "N6": "2 C at 1.34 and 1.46 Å and 1 N at 1.35 Å", "H1 and H3": "1 O at 0.98 Å, facing 1 N at 1.79 to 1.84 Å (O–H···N 170 to 174°)", "H2, H4 and H6": "1 C at 1.08 to 1.09 Å", "H5": "1 O at 1.00 Å, facing 1 N at 1.69 Å (O–H···N 177°)"}, "shortest_distances_of_other_pairs_Å": {"Na–C": 3.21, "Na–Na": 3.72}, "lowest_mixture_of_other_formulas": [{"formula": "C3H6N6", "space_group": "P2_1/c", "share_of_atoms": 0.375, "formation_energy_eV_per_atom": -0.23}, {"formula": "NH4CH2O2N", "space_group": "Ibam", "share_of_atoms": 0.275, "formation_energy_eV_per_atom": -0.731, "structure_is_from": "the Materials Project"}, {"formula": "NaCON", "space_group": "R-3c", "share_of_atoms": 0.2, "formation_energy_eV_per_atom": -1.156, "structure_is_from": "our own calculations"}, {"formula": "N2", "space_group": "P4_2/mnm", "share_of_atoms": 0.1, "formation_energy_eV_per_atom": -0.047, "structure_is_from": "the Materials Project"}, {"formula": "C", "share_of_atoms": 0.05}], "energy_above_that_mixture_meV_per_atom": 222}, "measured": ["The calculation began from the structure of COD 7240658 (doi:10.1039/D0CE00791A).", "Measured: volume 9.84 Å³/atom (163 K, diffraction)."], "notes_on_the_results": {"notes": ["DFT reaches this structure both by itself and after a learned potential has taken the relaxation's first steps. No distortion of lower symmetry was looked for, except any that an order of spins or orbitals brings, so the crystal may be unstable against one.", "Through its 3 O and 4 N, Na shares edges with 2 Na. That count leaves out C.", "No moments survive from a start with parallel spins.", "The band gap is indirect, from the zone-boundary point k = (0, 0.5, 0) to Γ. The least direct gap lies at a point near k = (0, 0.33, 0). Here k is in the reciprocal axes of the conventional cell."]}, "run_times": {"relaxation_and_ground_state": ["The learned potential PET-MAD, first guess at the structure, which DFT may not use (80 atoms): 46 s on 4 vCPUs (AMD EPYC).", "r²SCAN+rVV10 single point, 3 runs (80 atoms): from 13 s (12 k-points, spin-polarised) to 20 s (60 k-points) on 16 vCPUs (AMD EPYC), summing to 49 s.", "r²SCAN+rVV10 relaxation, 2 runs (80 atoms): 29 s (8 k-points, 14 steps) and 32 s (12 k-points, 15 steps) on 16 vCPUs (AMD EPYC).", "r²SCAN+rVV10 single point with band energies, 6 runs (80 atoms, 18 k-points): from 13 s (bands at 10 k-points) to 44 s (bands at 67 k-points) on 16 vCPUs (AMD EPYC), summing to 2.5 min.", "Together these used 73 vCPU-minutes."]}}